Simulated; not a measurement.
{"formula": "BaSr2Al2As4", "space_group": "C2/m", "property": "orbital make-up of the electronic states", "method": {"name": "r²SCAN+rVV10, with Löwdin's projections of the states", "program": "our DFT code", "known_error": "In our tests on 61 crystals, our DFT code and VASP agreed within 0.05 eV on a centre and 1 point on a share nine times in ten, but another choice of orbitals often changes a share by 10 to 60% of itself, and typically moves a centre by 0.1 eV, or by 0.3 for an early metal's d and 0.7 for a metal's p."}, "notes": ["Our DFT code projects the states on free atoms' orbitals, made orthogonal by Löwdin's method, and our own script averages over energy, so counts and shares are approximate.", "A shell's centre is the mean energy of the middle 80% of its filled states, over all its element's atoms, and its marks are the means around their 10% and 90% points. Its count includes its share of the bonds, so a formally empty shell has one too.", "Energies are from the valence-band top, and states are counted down to −17 eV. A shell may have gaps between its marks, so its centre is a mean and needn't be a level. Weight in a distant band can pull a mark far out, and the centre too.", "The shares of the highest filled and the lowest empty state are means over any states that are degenerate with them. Those within 0.3 eV can differ, since a flatter band nearby can outweigh that state.", "The rest of the states lies in shells that aren't named, such as most elements' outer s, or in no orbital, as between the atoms. Most metals' empty p shells aren't projected on, so their neighbours' counts and shares take in part of that weight.", "The empty d shells of Ba and Sr are projected on for the shares, and not for the counts.", "The d shells of Ba and Sr are wide enough to take in part of the neighbours' states, so their weight in the filled states can be too high.", "These states are calculated without spin–orbit coupling, which would split Ba 5p."], "caution": "The crystal's structure or ground state is in some doubt; see the notes after the results.", "structure": {"cell": {"a": 17.068, "b": 4.123, "c": 8.622, "beta": 120.14}, "sites": [["Ba", "2a", 0, 0, 0], ["Sr", "4i", 0.115, 0, 0.6494], ["Al", "4i", 0.3287, 0, 0.6212], ["As", "4i", 0.2243, 0, 0.2807], ["As", "4i", 0.4831, 0, 0.6907]], "relaxed_in": "r²SCAN+rVV10", "starting_structure": "a calculated one from the Alexandria database"}, "values": {"filled_shells": {"Ba 5p": {"electrons_per_atom": 6.0, "centre_eV": -13.34, "lower_mark_eV": -13.6, "upper_mark_eV": -12.0}, "Al 3p": {"electrons_per_atom": 1.9, "centre_eV": null, "lower_mark_eV": null, "upper_mark_eV": -2.0}, "As 4s": {"electrons_per_atom": 1.6, "centre_eV": -10.38, "lower_mark_eV": -12.0, "upper_mark_eV": -6.4}, "As 4p": {"electrons_per_atom": 4.4, "centre_eV": -2.32, "lower_mark_eV": -4.9, "upper_mark_eV": -0.7}}, "shares_within_0.3_eV_of_the_valence_band_top_percent": {"As 4p": 80, "Sr 4d": 10, "Al 3p": 3, "Ba 5d": 2, "As 4s": 1, "the rest": 5}, "shares_within_0.3_eV_of_the_conduction_band_bottom_percent": {"Al 3p": 30, "Sr 4d": 27, "Ba 5d": 9, "As 4s": 7, "As 4p": 5, "the rest": 23}, "shares_of_the_highest_filled_state_percent": {"As 4p": 84, "Sr 4d": 10, "Al 3p": 2, "Ba 5d": 1, "the rest": 4}, "shares_of_the_lowest_empty_state_percent": {"Sr 4d": 29, "Al 3p": 26, "Ba 5d": 16, "As 4s": 5, "As 4p": 3, "the rest": 20}}, "ground_state": {"method": "r²SCAN+rVV10", "program": "our DFT code", "energy_above_hull_meV_per_atom": 112, "magnetic_order": "none"}, "notes_on_the_results": {"notes": ["Part of Al 3p lies far down, among the s bands, which pull its lower mark down to −11.4 eV, and can pull its centre too, which comes out at −5.38 eV, so neither is given as a value.", "The highest energy at which Ba 5p holds most of the states is −12.95 eV, and the next band begins 0.55 eV above that.", "The remaining notes are on the crystal's structure and ground state.", "At its size, the gap in r²SCAN+rVV10 is typically 20 to 40% too narrow, by our tests, and can be under half the real one."]}, "run_times": {"this_property": ["Our DFT code, r²SCAN+rVV10 single point with density of states, 2 runs (9 atoms, 256 k-points, 1,568-point k-mesh for the density of states): 58 to 85 s each on 16 vCPUs (Intel Xeon).", "Of these, the runs added for the analysis of the shells (methods run: r²SCAN+rVV10) used 15 vCPU-minutes.", "Of these, the runs added for the analysis of the band edges (methods run: r²SCAN+rVV10) used 23 vCPU-minutes.", "A calculation may also rest on runs that weren't added for it."]}}